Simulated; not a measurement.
{"formula": "Ca2Cu3ZnGa4", "space_group": "P-4m2", "property": "plasma frequency and Fermi velocity", "method": {"name": "r²SCAN", "program": "The DFT code and BoltzTraP2 26.3.1", "known_error": "In our tests on 28 metals, its plasma frequencies missed the measured ones by 13% in the median and were mostly too high, most of all in the magnets Fe and FeSn, at 1.7 and 2.6 times the measured."}, "notes": ["BoltzTraP2 interpolated the bands from 720 irreducible k-points. The sums over the Fermi surface are at 300 K, without spin–orbit coupling. The plasma frequency is Drude's, unscreened. All electrons are taken to have one mean free path λ, which isn't calculated. Correlations that make electrons heavier are left out."], "structure": {"cell": {"a": 4.123, "c": 10.404}, "sites": [["Ca", "2g", 0, 0.5, 0.2509], ["Cu", "1a", 0, 0, 0], ["Cu", "2g", 0, 0.5, 0.6312], ["Zn", "1b", 0.5, 0.5, 0], ["Ga", "1c", 0.5, 0.5, 0.5], ["Ga", "1d", 0, 0, 0.5], ["Ga", "2g", 0, 0.5, 0.8638]], "relaxed_in": "r²SCAN", "starting_structure": "a calculated one from the Alexandria database"}, "values": {"plasma_frequency_eV": 6.22, "rms_fermi_velocity_1e5_m_per_s": 8.03, "resistivity_times_mean_free_path_1e-16_ohm_m2": 10.6, "lowest_plasma_frequency_eV": 5.64, "highest_plasma_frequency_eV": 6.49, "resistivity_times_mean_free_path_along_best_axis_1e-16_ohm_m2": 9.34, "resistivity_times_mean_free_path_along_worst_axis_1e-16_ohm_m2": 14.5}, "ground_state": {"method": "r²SCAN", "program": "dft", "energy_above_hull_meV_per_atom": 33, "magnetic_order": "none"}, "notes_on_the_results": {"notes": ["The plasma frequency is 6.49 eV in the ab plane and 5.64 along c, with a root mean square of 6.22. On their own k-mesh, these sums have 0.41 states per eV and atom at the Fermi level.", "The resistivity times λ is 9.34 × 10⁻¹⁶ Ω m² in the ab plane and 14.5 along c, with a harmonic mean of 10.6."]}, "run_times": {"this_property": ["r²SCAN single point with band energies (10 atoms, 256 k-points, bands at 50 k-points): 27 s on 4 vCPUs (AMD EPYC).", "r²SCAN single point with band energies, 6 runs (10 atoms, 256 k-points): from 14 s (bands at 126 k-points) to 30 s (bands at 320 k-points) on 16 vCPUs (AMD EPYC), summing to 2.4 min.", "BoltzTraP2, band interpolation and Boltzmann transport, 4 runs (10 atoms): from 9 s (7 bands, 50 irreducible k-points) to 13 s (8 bands, 288 irreducible k-points) on 4 vCPUs (AMD EPYC), summing to 43 s.", "Together these used 43 vCPU-minutes."]}}